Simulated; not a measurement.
{"formula": "MgZnIn2", "space_group": "R3m", "property": "relaxed structure and formation energy", "method": {"name": "r²SCAN", "program": "dft", "known_error": "On alloys and other crystals with few anions or none in our tests, it missed measured formation enthalpies by 0.05 eV per atom and volumes by 1.5% on average. Its competing phases and elements may have used any of our builds. Put on one zero, their energies agreed within 0.13 meV per atom in nine of ten, but about one magnetic run in fifty ended in another state."}, "notes": ["A learned potential took the relaxation's first steps, and DFT finished it. No distortion of lower symmetry was looked for, except any that an order of spins or orbitals brings, so the crystal may be unstable against one.", "The hull is built from a list of measured and predicted phases of these elements, in the same method. Most of those were relaxed by a learned potential and then loosely by DFT, which in a few left the potential's cell as it was.", "The states at the Fermi level are averaged over about 0.1 eV.", "A label such as In1 counts that element's sites, in the structure's order.", "The formation energy is relative to hcp Mg, hcp Zn and tetragonal In.", "Our list of phases has no other structure of this formula, so none was compared."], "structure": {"cell": {"a": 3.353, "c": 27.245}, "sites": [["Mg", "3a", 0, 0, 0], ["Zn", "3a", 0, 0, 0.2588], ["In", "3a", 0, 0, 0.5143], ["In", "3a", 0, 0, 0.7552]], "relaxed_in": "r²SCAN", "before_relaxation": {"source": "a calculated one from the Alexandria database", "space_group": "R3m", "cell": {"a": 3.336, "c": 28.244}, "sites": [["Mg", "3a", 0, 0, 0], ["Zn", "3a", 0, 0, 0.2591], ["In", "3a", 0, 0, 0.5146], ["In", "3a", 0, 0, 0.7543]]}}, "values": {"formation_energy_eV_per_atom": 0.016, "energy_above_hull_meV_per_atom": 120, "cohesive_energy_eV_per_atom": 1.98, "band_gap_eV": 0.0, "states_at_fermi_level_per_eV_per_atom": 0.32, "unenhanced_sommerfeld_coefficient_mJ_per_K2_per_mol_of_atoms": 0.76, "density_g_per_cm3": 6.0, "volume_Å3_per_atom": 22.1, "magnetic_order": "none", "dimensions_of_bonding": 3, "is_polar": true, "nearest_neighbours_Å": {"Mg–Zn": 2.81, "Zn–In": 2.87, "Mg–In": 3.09}, "neighbours": {"Mg": "3 Zn at 2.81 Å, 3 In at 3.09 Å and 6 Mg at 3.35 Å [cuboctahedron]", "Zn": "3 Mg at 2.81 Å and 3 In at 2.87 Å", "In1": "3 Zn at 2.87 Å and 9 In (3 at 3.18 and 6 at 3.35 Å) [cuboctahedron]", "In2": "3 Mg at 3.09 Å and 9 In (3 at 3.18 and 6 at 3.35 Å) [cuboctahedron]"}, "shortest_distances_of_other_pairs_Å": {"Zn–Zn": 3.35}, "lowest_mixture_of_other_formulas": [{"formula": "Mg2In5", "space_group": "P4/mbm", "share_of_atoms": 0.438, "formation_energy_eV_per_atom": -0.096, "structure_is_by_analogy": true}, {"formula": "MgZn2", "space_group": "P6_3/mmc", "share_of_atoms": 0.375, "formation_energy_eV_per_atom": -0.165, "structure_is_from": "the Materials Project"}, {"formula": "In", "share_of_atoms": 0.188}], "energy_above_that_mixture_meV_per_atom": 120}, "notes_on_the_results": {"notes": ["No moments survive from a start with parallel spins."]}, "run_times": {"relaxation_and_ground_state": ["The learned potential PET-MAD, first guess at the structure, which DFT may not use (4 atoms): 11 s on 4 vCPUs (AMD EPYC).", "r²SCAN single point, 3 runs (4 atoms): from 10 s (432 k-points, light settings) to 15 s (432 k-points, spin-polarised, light settings) on 4 vCPUs (Intel Xeon), summing to 38 s.", "r²SCAN relaxation (4 atoms, 578 k-points, 5 steps): 23 s on 4 vCPUs (Intel Xeon).", "r²SCAN relaxation (4 atoms, 2,646 k-points, 6 steps): 29 s on 16 vCPUs (Intel Xeon).", "r²SCAN single point with band energies (4 atoms, 675 k-points, bands at 267 k-points): 25 s on 4 vCPUs (Intel Xeon).", "Together these used 14 vCPU-minutes."]}}